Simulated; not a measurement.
{"formula": "CaRuIrGa2", "space_group": "P4/nmm", "property": "Mössbauer parameters", "of": {"nucleus": "99Ru"}, "method": {"name": "r²SCAN", "program": "dft", "known_error": "In our tests its isomer shifts missed 11 measured ones by 0.06 mm/s on average, of a range of 1.9."}, "notes": ["The parameters are for atoms at rest. Velocities are for the γ ray of 89.4 keV. The coupling is eQVzz, for the excited level's tabulated quadrupole moment Q of +231 mb (Stone, IAEA, INDC(NDS)-0833, 2021).", "The hyperfine field rests on the calculated magnetic order, leaves out its orbital and dipolar parts, which can be as large, and isn't given as a value. In our tests on two oxides, with parallel spins, it was 0.9 and 2.9 times the measured one.", "The isomer shift is against Ru metal, from the density at the nucleus by a straight line that is fitted to the measured shifts of 11 sites. Four of those are complex ions, which we calculated in salts of our own choice. We haven't compared this nucleus's calculated couplings with measured ones.", "Spin–orbit coupling is left out, which can move the gradients at and beside Ir. In our tests it moved some heavy elements' by next to nothing, and Bi's in Bi₂Se₃ by over half.", "The gradients are those of the magnetic state, whose order, uneven filling of the orbitals or slight distortion can give a site a gradient or an asymmetry that the structure's symmetry forbids.", "The remaining notes are on the crystal's structure and ground state.", "The magnetic orders were compared without spin–orbit coupling, which is strong on Ru, and can change which is lowest.", "r²SCAN can give a metal moments that are too large, or that the real one lacks, and can choose the wrong order."], "caution": "The crystal's structure or ground state is in some doubt; see the notes after the results.", "structure": {"origin_choice": 2, "cell": {"a": 4.083, "c": 10.837}, "sites": [["Ca", "2c", 0.25, 0.25, 0.2492], ["Ru", "2a", 0.75, 0.25, 0], ["Ir", "2c", 0.25, 0.25, 0.6327], ["Ga", "2b", 0.75, 0.25, 0.5], ["Ga", "2c", 0.25, 0.25, 0.862]], "relaxed_in": "r²SCAN", "starting_structure": "a calculated one from the Open Quantum Materials Database"}, "values": {"sites": {"Ru": {"isomer_shift_mm_per_s": -0.33, "quadrupole_coupling_mm_per_s": 0.06, "Vzz_1e21_V_per_m2": 0.81, "asymmetry": 0, "Vzz_axis": "along c", "contact_hyperfine_field_T": null}}}, "ground_state": {"method": "r²SCAN", "program": "dft", "energy_above_hull_meV_per_atom": 83, "magnetic_order": "ferromagnetic", "kind_of_order_is_decided_in_this_method": false}, "notes_on_the_results": {"notes": ["At Ru the calculation gives a contact hyperfine field of −17.5 T, counted as positive along the crystal's net spin moment.", "By Löwdin's projections, Ru's d orbitals hold 7.36 electrons, and dxy + dx²−y² − (dxz + dyz)/2 − dz² is −0.29, with z along the axis of Vzz. These counts move charge from anions to cations, so they compare only between sites with like neighbours, and to about 0.03 electron. A positive imbalance makes Vzz more positive, but uneven p orbitals, which aren't counted, often outweigh it.", "The remaining notes are on the crystal's structure and ground state.", "The magnetic order is undecided, since the lowest states are too close to rank with confidence."]}, "run_times": {"this_property": ["r²SCAN single point with electric field gradients, 2 runs (10 atoms, spin-polarised): 24 s (968 k-points) and 98 s (2,250 k-points) on 16 vCPUs.", "r²SCAN single point (10 atoms, 576 k-points, spin-polarised): 25 s on 16 vCPUs (AMD EPYC).", "Together these used 39 vCPU-minutes."]}}